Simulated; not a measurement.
{"formula": "Sr2OsH6", "space_group": "Fm-3m", "property": "Bader charges", "method": {"name": "r²SCAN, with Bader's analysis of the density", "program": "our DFT code", "known_error": "In our tests on over 100 crystals, our DFT code's and VASP's mean charges of an element differed by 0.01 e in the median, and by about 0.3 e at most, in perchlorates, where our DFT code's match a calculation with all the electrons."}, "notes": ["A Bader charge is not an oxidation state: in a salt it's usually smaller, and in an alloy it also counts how the atoms share the space.", "Our own script averages the atoms' charges, and gives any maximum of the density on a bond between two like atoms of a non-metal or metalloid to those atoms.", "The values leave out spin–orbit coupling.", "The remaining notes are on the crystal's structure and ground state.", "The gap in r²SCAN is typically 20 to 30% too narrow, by our tests.", "With spin–orbit coupling a gap in r²SCAN is usually too narrow, so it needn't be nearer the real one than the gap without."], "structure": {"cell": {"a": 7.617}, "sites": [["Sr", "8c", 0.25, 0.25, 0.25], ["Os", "4a", 0, 0, 0], ["H", "24e", 0.2263, 0, 0]], "relaxed_in": "r²SCAN", "starting_structure": "a calculated one from the Materials Project"}, "values": {"mean_charges_e": {"Sr": 1.51, "Os": -0.01, "H": -0.5}, "mean_basin_volumes_Å3": {"Sr": 18.3, "Os": 19.2, "H": 9.1}}, "ground_state": {"method": "r²SCAN", "program": "our DFT code", "energy_above_hull_meV_per_atom": 0, "magnetic_order": "none"}, "run_times": {"this_property": ["Our DFT code, r²SCAN single point with Bader charges (9 atoms, 7×7×7 k-mesh): 6 s on 4 vCPUs (AMD EPYC)."]}}